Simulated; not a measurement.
{"step": "Mo(NH2)(HF)F4* → Mo(NH2)F4* + HF*", "face": "β-Mo₂N(001)", "about": "Part of a network of reactions for the thermal atomic layer deposition of Mo2N on itself. The slab was cut from the crystal at rev-vdW-DF2's lattice (a = 4.244, c = 7.987 Å), and is 10.3 Å thick, with its lowest 67% of atoms held and Mo and N outermost. In rev-vdW-DF2 it had the lowest surface energy of 12 endings with the film's own formula, of 8 low-index faces that aren't polar, each in its smallest cell. In rev-vdW-DF2's tests of this slab with Cl, CO and an adatom, a finer k-mesh than the energies' moved an energy of adsorption by up to 0.03 eV (1.3%), a wider cell (where the site was the same) by 0.01 eV (0.4%), and more held layers by 0.01 eV (0.6%), where the percentages are of those energies' mean size. In rev-vdW-DF2 3.5% of the bulk crystal's phonon modes are imaginary, down to 125i cm⁻¹, so it may distort, though this slab didn't. By that functional's static energies this ending would take up more N wherever the film is stable, so a lone fragment here binds to a face that would probably be partly covered. Vibrations are taken on a rigid slab, so by the reduced mass the stretch of a bond to one of its N, other than H's, can be a quarter or more too low. The film is taken to be this form of the crystal, though it may grow in another, or be amorphous.", "method": "Plane-wave PAW DFT in our DFT code. rev-vdW-DF2 made the structures and vibrations, from starts that learned potentials proposed, and r²SCAN+rVV10, optB88-vdW and RPBE are single points on those structures. optB88-vdW is close kin to rev-vdW-DF2, so their agreement shows little, and RPBE has no dispersion, so it binds large fragments too weakly. A star marks what is adsorbed. Each fragment is alone in its cell on a clean face, where a film that grows is crowded and rough. Energies are electronic, with no zero-point energy unless they say so. The slab is Mo72N36, with its lowest 72 atoms held, in a cell of 1.08 nm² by 27.5 Å, with a dipole correction. Its k-mesh is 2×2 shifted for structures and 3×3 shifted for energies, which are extrapolated from a Gaussian smearing of 0.2 eV. Each energy had a search for lower electronic states. rev-vdW-DF2's also tested for a magnet, and the other methods have spin only where it found one. Wavenumbers are with the slab held still, so by the reduced mass the stretch of a bond to one of its atoms is too low, by up to about half where that atom is much the lighter. Reactants and products are each at their lowest found, and apart, from runs that aren't among those timed here. Atoms count as bonded within 1.22 times the sum of their covalent radii plus 0.1 Å, and hollows of different stacking aren't told apart.", "search": "The learned potential PET-MAD began 18 scans and 40 guesses with the bonds half made, and refined the lowest, which it also tried at 24 other places. Another learned potential climbed from 32 copies of the lowest tops. DFT tried 3 of the lowest paths, and a lower one may exist. Moves between sites and conformers are taken to be faster than the step. One calculator jumped between all these structures, which is the likely cause of any warning on its trajectory's energy.", "known_errors": ["Against 15 barriers of small molecules on Ru, Rh, Ir and NiAl, derived from measurements (three are those of functionals that match molecular beams, one of them RPBE), the mean absolute error was 0.41 eV (46% of the mean size) in rev-vdW-DF2, 0.50 (55%) in r²SCAN+rVV10, 0.35 (39%) in optB88-vdW and 0.16 (18%) in RPBE. On average rev-vdW-DF2 put the 7 from the gas 0.56 eV (77%) too low, the 5 splittings on the surface 0.29 eV (31%) too low and the 3 recombinations 0.28 eV (22%) too high. In rev-vdW-DF2, 29 differences between them of over 0.2 eV (0.87 on average) were 58% off, and 86% had the right sign. So rev-vdW-DF2 missed our pass mark (0.2 eV and 25%, with differences under 50% off and 85% right in sign). RPBE met it. Trends between faces are barely tested. No measured case had a halogen, a precursor or a large ligand, or was on Mo or a silicide.", "In all 26 whole reactions that were checked against tabulated enthalpies (of metal halides, carbonyls and RuO₄), all four methods put the way from the gaseous precursor to the film too far uphill, by a mean 1.6 to 1.9 eV a molecule (47% to 57% of the mean size). Their spread doesn't show this error, and how it's shared among the steps is unknown.", "A random 162 steps were searched again on PET-MAD alone, about three times as hard and from another seed. In rev-vdW-DF2 its top was over 0.1 eV lower (about 14% of a typical barrier) in 24, and that much higher in 11. Only 10 of the lower ones were converged saddles that lead to the products, and those were at most 0.5 eV lower.", "As a test of the program alone, VASP made r²SCAN+rVV10 single points on the same structures for 1099 steps of smaller fragments without spin. Its barriers differed from our DFT code's by a mean 0.004 eV (0.6% of their mean size), and by at most 0.03."], "outcome": "On the lowest proposed path DFT found no saddle, and its start relaxed straight to the products. The top is no stationary point: DFT relaxed it with its reacting coordinates held where PET-MAD's path was highest, and with springs on any other bond within the adsorbate that was about to part.", "rates": {"about": "By transition-state theory, at kT/h over the highest in free energy of the top and the two sides, with no tunnelling, diffusion or count of equivalent paths. Where two fragments meet, a constant is per site, and is to be multiplied by both coverages. The adsorbate's atoms vibrate harmonically on a rigid slab, with imaginary modes and those under 50 cm⁻¹ raised to that, which understates the entropy of what is loosely bound.", "°C": [200, 300, 400], "backward": {"rev-vdW-DF2_zero_point_change_to_the_top_eV": 0.02, "rev-vdW-DF2_prefactor_over_the_top_at_300_°C_per_s": "1.3e+13", "log10_rate_constant_per_s": {"rev-vdW-DF2": [-11.9, -7.5, -4.4], "r²SCAN+rVV10": [-13.4, -8.7, -5.5], "optB88-vdW": [-10.5, -6.4, -3.5], "RPBE": [-10.1, -6.0, -3.2], "range": [3.3, 2.7, 2.3], "range_without_RPBE": [2.9, 2.3, 2.0]}}}, "in_rev-vdW-DF2": {"apart": {"Mo(NH2)F4*": "Mo to 4 Mo; F to 1 Mo (×3); N to 1 Mo", "HF*": "F to 1 Mo"}, "along_the_path": {"top": {"eV_against_the_top_on_the_structures_mesh": 0.0, "parting_Mo1–F2_Å": 2.34, "bonded": "Mo to 2 Mo; F to 1 Mo (×2); N to 2 Mo"}, "after": {"eV_against_the_top_on_the_structures_mesh": -0.43, "parting_Mo1–F2_Å": 2.97, "bonded": "Mo to 3 Mo; F to 1 Mo (×2); N to 2 Mo"}}, "at_the_top": {"bonds_to_the_slab_Å": {"Mo1–Mo(s)": [2.42, 3.43], "F5–Mo(s)": [2.07], "F7–Mo(s)": [2.1], "N8–Mo(s)": [2.25, 2.29]}, "own_bonds_Å": {"Mo1–F2": 2.34, "Mo1–F4": 1.91, "Mo1–F5": 2.15, "Mo1–F6": 2.0, "Mo1–F7": 2.09, "Mo1–N8": 2.26}, "bader_charge_e": -1.26, "bader_charges_e": {"Mo1": 1.87, "F2": -0.71, "F4": -0.64, "F5": -0.71, "F6": -0.67, "F7": -0.7, "N8": -1.19}, "work_function_eV": {"clean": 4.15, "with_it": 4.79}, "d_band_centre_of_the_bonded_atoms_when_clean_eV": -0.32, "moment_of_the_cell_μB": 0.63, "largest_move_of_a_slab_atom_Å": 0.28, "wavenumbers_cm-1": "39 49 82 88 92 128 142 160 181 209 225 236 276 310 340 353 367 403 423 484 573 608 689 786 865 899 1484 3205 3267 3379", "structure_Å": "Mo1 0.00 0.00 2.16; F2 1.07 1.05 3.95; H3 0.14 1.15 4.23; F4 0.16 -1.75 2.92; F5 -0.19 2.11 1.80; F6 -1.25 0.66 3.58; F7 2.05 -0.24 1.84; N8 -2.03 -0.79 1.55; H9 -2.49 -0.06 2.12; H10 -2.10 -1.68 2.06; Mo(s) -0.57 -0.48 -0.14; Mo(s) 2.43 -0.42 -0.22; Mo(s) -0.37 2.53 -0.22; Mo(s) -3.44 -0.57 -0.25"}}, "notes": ["Mo(NH2)(HF)F4* has no energy, as it relaxed to MoF3* + NH2* + HF* + F*.", "Past the top further bonds part, to give MoF4* + NH2* + HF*, so the path doesn't end at the equation's products, and any backward rate follows only from detailed balance."], "doubts": ["Some of these results are doubtful; see the notes after them."], "notes_on_the_results": {"doubts": ["Mo(NH2)F4* has a moment in r²SCAN+rVV10 that differs from rev-vdW-DF2's by over 2 μB, so that energy may include the slab's own magnetism.", "The top has a moment in r²SCAN+rVV10 that differs from rev-vdW-DF2's by over 2 μB, so that energy may include the slab's own magnetism.", "The top had the program's warning on its electronic state: unconfirmed state."]}, "run_times": ["a search for a fragment's poses with the learned potential PET-MAD (118 atoms): 1,908 s on 16 vCPUs (Intel Xeon).", "a search for a step's saddles with the learned potential PET-MAD (118 atoms): 1,886 s on 16 vCPUs (Intel Xeon).", "rev-vdW-DF2 search for a saddle and its ends in our DFT code, with the learned potential PET-MAD choosing the steps, 2 runs (118 atoms): 4,886 to 5,304 s each on 16 vCPUs (AMD EPYC, Intel Xeon).", "rev-vdW-DF2 relaxation of a slab in our DFT code (108 atoms): 56 s on 16 vCPUs (AMD EPYC).", "rev-vdW-DF2 single point on a slab in our DFT code, with a search for lower electronic states, 2 runs (108 atoms): 31 to 1,487 s each on 16 vCPUs (AMD EPYC, Intel Xeon).", "r²SCAN+rVV10 single point on a slab in our DFT code, with a search for lower electronic states (108 atoms): 227 s on 16 vCPUs (AMD EPYC).", "optB88-vdW single point on a slab in our DFT code, with a search for lower electronic states (108 atoms): 95 s on 16 vCPUs (Intel Xeon).", "RPBE single point on a slab in our DFT code, with a search for lower electronic states (108 atoms): 122 s on 16 vCPUs (Intel Xeon).", "searches for saddles and their ends with a learned potential, and not DFT (118 atoms): 32 s on one shared H100.", "rev-vdW-DF2 single point on a slab in our DFT code, with a search for lower electronic states (118 atoms): 223 s on 32 vCPUs (AMD EPYC).", "r²SCAN+rVV10 single point on a slab in our DFT code, with a search for lower electronic states (118 atoms): 2,045 s on 32 vCPUs (AMD EPYC).", "optB88-vdW single point on a slab in our DFT code, with a search for lower electronic states (118 atoms): 184 s on 32 vCPUs (AMD EPYC).", "RPBE single point on a slab in our DFT code, with a search for lower electronic states (118 atoms): 179 s on 32 vCPUs (AMD EPYC).", "rev-vdW-DF2 force constants of an adsorbate by finite differences in our DFT code, 2 runs (118 atoms): 1,510 to 1,939 s each on 16 vCPUs (AMD EPYC, Intel Xeon)."]}